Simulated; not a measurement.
{"formula": "VRe2Se4", "space_group": "P1", "property": "electric field gradients and quadrupole couplings", "method": {"name": "r²SCAN", "program": "dft", "known_error": "In our tests on 74 crystals, 83 quadrupole couplings of various elements lay typically 10% from the measured ones, and within 25% four times in five, though small ones can be far off."}, "notes": ["The gradients are for atoms at rest. Vzz is the tensor's principal value of largest size. A coupling is the size of eQVzz/h, for the isotope's tabulated quadrupole moment Q (Stone, IAEA, INDC(NDS)-0833, 2021). A site's number counts its element's sites in the structure's order. The gradients are calculated with harder PAW data than usual, which can change the gradients at elements other than Re by about a tenth.", "Spin–orbit coupling is left out, which can move the gradients at and beside Re. In our tests it moved some heavy elements' by next to nothing, and Bi's in Bi₂Se₃ by over half."], "caution": "Some of these results are doubtful; see the notes after them.", "values": {"sites": {"V1": {"Vzz_1e21_V_per_m2": -3.86, "asymmetry": 0.73, "isotope": "51V", "quadrupole_coupling_size_MHz": 4.85, "highest_NQR_line_MHz": 0.98}, "V2": {"Vzz_1e21_V_per_m2": 4.73, "asymmetry": 0.95, "isotope": "51V", "quadrupole_coupling_size_MHz": 5.95, "highest_NQR_line_MHz": 1.15}, "Re1": {"Vzz_1e21_V_per_m2": -5.92, "asymmetry": 0.97, "isotope": "187Re", "quadrupole_coupling_size_MHz": 277, "highest_NQR_line_MHz": 73.7}, "Re2": {"Vzz_1e21_V_per_m2": 6.52, "asymmetry": 0.93, "Vzz_axis": "towards a neighbouring Se", "isotope": "187Re", "quadrupole_coupling_size_MHz": 306, "highest_NQR_line_MHz": 81.9}, "Re3": {"Vzz_1e21_V_per_m2": -10.6, "asymmetry": 0.64, "Vzz_axis": "towards a neighbouring Se", "isotope": "187Re", "quadrupole_coupling_size_MHz": 499, "highest_NQR_line_MHz": 140}, "Re4": {"Vzz_1e21_V_per_m2": -13.3, "asymmetry": 0.56, "Vzz_axis": "towards a neighbouring Se", "isotope": "187Re", "quadrupole_coupling_size_MHz": 626, "highest_NQR_line_MHz": 178}, "Se1": {"Vzz_1e21_V_per_m2": -12.4, "asymmetry": 0.43}, "Se2": {"Vzz_1e21_V_per_m2": 12.2, "asymmetry": 0.48}, "Se3": {"Vzz_1e21_V_per_m2": 3.92, "asymmetry": 0.11}, "Se4": {"Vzz_1e21_V_per_m2": -14.6, "asymmetry": 0.37}, "Se5": {"Vzz_1e21_V_per_m2": -14.3, "asymmetry": 0.28}, "Se6": {"Vzz_1e21_V_per_m2": 7.71, "asymmetry": 0.92}, "Se7": {"Vzz_1e21_V_per_m2": -7.46, "asymmetry": 0.97}, "Se8": {"Vzz_1e21_V_per_m2": 11.6, "asymmetry": 0.54}}}, "structure": {"cell": {"a": 6.64, "b": 6.694, "c": 6.717, "alpha": 93.59, "beta": 93.91, "gamma": 93.29}, "sites": [["V", "1a", 0, 0, 0], ["V", "1a", 0.14, 0.182, 0.6788], ["Re", "1a", 0.0416, 0.3477, 0.2076], ["Re", "1a", 0.1793, 0.5221, 0.9007], ["Re", "1a", 0.3424, 0.2076, 0.0307], ["Re", "1a", 0.8384, 0.3042, 0.8591], ["Se", "1a", 0.2037, 0.0324, 0.3221], ["Se", "1a", 0.3113, 0.8835, 0.8142], ["Se", "1a", 0.3773, 0.5428, 0.2326], ["Se", "1a", 0.4674, 0.3759, 0.7204], ["Se", "1a", 0.7134, 0.1326, 0.1702], ["Se", "1a", 0.8189, 0.9706, 0.6661], ["Se", "1a", 0.8635, 0.6355, 0.0679], ["Se", "1a", 0.9652, 0.4918, 0.5703]], "relaxed_in": "r²SCAN", "starting_structure": "a guess, made by putting other elements into another crystal's structure, and relaxing or resizing it with learned potentials"}, "ground_state": {"method": "r²SCAN", "program": "dft", "energy_above_hull_meV_per_atom": 53, "magnetic_order": "none"}, "notes_on_the_results": {"notes": ["By Löwdin's projections, Re2's d orbitals hold 5.93 electrons, and dxy + dx²−y² − (dxz + dyz)/2 − dz² is +0.01, with z along the axis of Vzz; Re3's d orbitals hold 5.95 electrons, and dxy + dx²−y² − (dxz + dyz)/2 − dz² is −0.05, with z along the axis of Vzz; Re4's d orbitals hold 5.96 electrons, and dxy + dx²−y² − (dxz + dyz)/2 − dz² is −0.05, with z along the axis of Vzz. These counts move charge from anions to cations, so they compare only between sites with like neighbours, and to about 0.03 electron. A positive imbalance makes Vzz more positive, but uneven p orbitals, which aren't counted, often outweigh it.", "Where the asymmetry is near 1, Vzz's sign and axis say little.", "The remaining notes are on the crystal's structure and ground state.", "In r²SCAN, a gap as narrow as this crystal's is often half the real one, or less.", "Spin–orbit coupling takes the ground state's density of states at the Fermi level from 0.00 to 0.06 per eV per atom."]}, "run_times": {"this_property": ["r²SCAN single point with electric field gradients, 2 runs (14 atoms, 800 eV cutoff): 7.8 min (336 k-points) and 22 min (686 k-points) on 16 vCPUs (Intel Xeon).", "r²SCAN single point (14 atoms, 336 k-points): 2.7 min on 16 vCPUs (Intel Xeon).", "Together these used 8.7 vCPU-hours."]}}